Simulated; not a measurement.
{"formula": "CsPu2Br5", "space_group": "Immm", "property": "relaxed structure and formation energy", "method": {"name": "r²SCAN+rVV10", "program": "dft", "known_error": "On compounds of Pa to Cm in our tests, with or without rVV10, it missed over 50 measured formation enthalpies by 0.07 to 0.08 eV per atom and 147 volumes by 2.2% on average."}, "notes": ["A learned potential took the relaxation's first steps, and DFT finished it. No distortion of lower symmetry was looked for, except any that an order of spins or orbitals brings, so the crystal may be unstable against one.", "The values with spin–orbit coupling rest on a further run, with no atom moved and the spins started along c. All the others leave it out. With Pa to Cm we haven't tested the coupling's effect on the formation energy against measurement, and it can differ much between functionals and between programs.", "The hull is built from a list of measured and predicted phases of these elements, in the same method. Most of those were relaxed by a learned potential and then loosely by DFT, which in a few left the potential's cell as it was.", "In our tests the cohesive energies of Th to Cm missed by up to 1 eV per atom.", "The density takes Pu's mass number as 244.", "A label such as Br1 counts that element's sites, in the structure's order.", "The formation energy is relative to bcc Cs, distorted δ-Pu (not its usual form, antiferromagnetic in r²SCAN+rVV10, unlike the real metal) and solid Br₂.", "Our list of phases has no other structure of this formula, so none was compared.", "A partly filled 5f shell has several states in r²SCAN, and a calculation can end in one that is up to 0.1 eV per atom above the lowest, with another gap and another ranking of the magnetic orders. In our tests, r²SCAN's volumes for metals with moments on plutonium ran from 6% too small to 10% too large. In our tests, r²SCAN put plutonium's dihalides, Pu₂Cl₅ and Pu₂Br₅ 50 to 150 meV per atom below mixtures of the metal and the trihalide. That is doubtful, since a study of the phase diagram of Pu and PuCl₃ found no lower chloride (Los Alamos report LADC-5728).", "The moments on plutonium are the spins alone, without the orbital moment, which opposes the spin and is usually as large or larger. The real moments on plutonium, and their order, may be quite different, and in many such metals they vanish. With five 5f electrons plutonium's real moment is about 1 μB at most, and with six it is zero, so a larger spin here doesn't mean a larger real moment.", "Plutonium has no stable isotope, so this crystal is radioactive.", "r²SCAN+rVV10 can choose the wrong magnetic order, or give one to a crystal that really has none."], "caution": "Some of these results are doubtful; see the notes after them.", "values": {"formation_energy_eV_per_atom": -1.894, "energy_above_hull_meV_per_atom": 0, "cohesive_energy_eV_per_atom": 3.84, "band_gap_eV": 0.08, "gap_is_direct": false, "least_direct_gap_eV": 0.13, "density_g_per_cm3": 6.31, "volume_Å3_per_atom": 33.58, "magnetic_order": "ferromagnetic", "kind_of_order_is_decided_in_this_method": false, "net_moment_μB_per_formula_unit": 12.0, "formation_energy_with_spin_orbit_eV_per_atom": -1.806, "band_gap_with_spin_orbit_eV": 0.0, "dimensions_of_bonding": 3, "is_polar": false, "nearest_neighbours_Å": {"Pu–Br": 2.99, "Cs–Br": 3.75}, "neighbours": {"Cs": "10 Br (8 at 3.75 and 2 at 3.81 Å)", "Pu": "7 Br (1 at 2.99, 4 at 3.06 and 2 at 3.07 Å)", "Br1": "2 Pu at 2.99 Å (180° apart) and 2 Cs at 3.81 Å", "Br2": "3 Pu (2 at 3.06 and 1 at 3.07 Å) and 2 Cs at 3.75 Å"}, "lowest_mixture_of_other_formulas": [{"formula": "Cs4Pu6Br19", "space_group": "I23", "share_of_atoms": 0.906, "formation_energy_eV_per_atom": -1.986, "structure_is_from": "Alexandria"}, {"formula": "Pu", "share_of_atoms": 0.049}, {"formula": "Pu3Br7", "space_group": "P6_3mc", "share_of_atoms": 0.045, "formation_energy_eV_per_atom": -1.907, "structure_is_from": "Alexandria"}], "energy_above_that_mixture_meV_per_atom": -9}, "structure": {"cell": {"a": 4.466, "b": 7.626, "c": 15.776}, "sites": [["Cs", "2a", 0, 0, 0], ["Pu", "4j", 0.5, 0, 0.3106], ["Br", "2d", 0.5, 0, 0.5], ["Br", "8l", 0, 0.263, 0.347]], "relaxed_in": "r²SCAN+rVV10", "before_relaxation": {"source": "a calculated one from the Alexandria database", "space_group": "Immm", "cell": {"a": 4.543, "b": 7.631, "c": 15.929}, "sites": [["Cs", "2a", 0, 0, 0], ["Pu", "4j", 0.5, 0, 0.312], ["Br", "2d", 0.5, 0, 0.5], ["Br", "8l", 0, 0.2609, 0.3445]]}}, "notes_on_the_results": {"notes": ["Through its 7 Br, Pu shares edges with 6 Pu, and a corner with 1 Pu. That count leaves out Cs.", "The magnetic order is undecided, since the lowest states are too close to rank with confidence.", "The gap depends on the order: in r²SCAN+rVV10 and on the same k-points, another state, with opposed spins and no net moment, has a gap of 0.22 eV.", "The band gap is indirect, from Γ to the zone-boundary point k = (0, 0, 1). Both edges of the gap belong to the majority spin. The least direct gap within one spin lies at Γ. r²SCAN puts the filled 5f levels of plutonium too high and the empty ones too low, so the real gap may be much wider than r²SCAN's, as it was by 1.5 to 2 eV in our tests of three dioxides. Here k is in the reciprocal axes of the conventional cell.", "With spin–orbit coupling it has no gap, as the valence and conduction bands, of both spins together, overlap by at least 0.03 eV."]}, "run_times": {"relaxation_and_ground_state": ["The learned potential PET-OMat, first guess at the structure, which DFT may not use (8 atoms): 10 s on 4 vCPUs (AMD EPYC).", "r²SCAN+rVV10 single point, 4 runs (8 atoms, spin-polarised): from 17 s (128 k-points, light settings) to 30 s (45 k-points) on 4 vCPUs (AMD EPYC), summing to 86 s.", "r²SCAN+rVV10 single point, 11 runs (spin-polarised): from 16 s (16 atoms, 64 k-points, light settings) to 6.1 min (16 atoms, 200 k-points) on 16 vCPUs (Intel Xeon), summing to 14 min.", "r²SCAN+rVV10 relaxation, 2 runs (8 atoms, spin-polarised): 46 s (135 k-points, 2 steps) and 70 s (64 k-points, 6 steps) on 16 vCPUs (Intel Xeon).", "r²SCAN+rVV10 single point with band energies, 3 runs (8 atoms, spin-polarised): from 22 s (400 k-points, bands at 14 k-points) to 69 s (400 k-points, bands at 175 k-points) on 16 vCPUs, summing to 2.0 min.", "r²SCAN+rVV10+SOC single point with band energies (8 atoms, 135 k-points, bands at 15 k-points): 2.5 min on 16 vCPUs (Intel Xeon).", "Together these used 5.5 vCPU-hours."]}}